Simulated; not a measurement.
{"formula": "(NO2)TaF6", "space_group": "Cmmm", "property": "effective masses", "method": {"name": "r²SCAN+rVV10 without spin–orbit coupling or phonons, as the bare bands' conductivity masses, averaged over each edge's carriers at 300 K", "program": "The DFT code and BoltzTraP2 26.3.1"}, "notes": ["A carrier's mass is the harmonic mean over directions.", "The distance to the next band is the least at one k-point, among the states within 0.1 eV of the edge.", "Values are capped at 50 mₑ. A heavier mass is only rough, and the interpolation's noise can make it far too light.", "Coordinates of k are in the reciprocal axes of the conventional cell.", "The remaining notes are on the crystal's structure and ground state.", "In a wide-gap oxide of Ti, V, Nb, Ta, Mo or W, the gap in r²SCAN+rVV10 is typically 0 to 15% below the measured edge of absorption, by our tests."], "values": {"electron_mass_mₑ": 8.5, "electron_masses_by_direction_mₑ": {"along b": 5.1, "along a": 6.5, "along c": "over 50"}, "electron_density_of_states_mass_mₑ": 9.9, "effective_density_of_conduction_states_at_300_K_per_cm3": 7.8e+20, "conduction_bottom_at": "zone-boundary point k = (0, 1, 0.5)", "distance_to_the_next_conduction_band_eV": 0.03, "hole_mass_mₑ": 10, "hole_masses_by_direction_mₑ": {"along a": 6.7, "along c": 12, "along b": 16}, "hole_density_of_states_mass_mₑ": 21, "effective_density_of_valence_states_at_300_K_per_cm3": 2.5e+21, "valence_top_at": "zone-boundary point k = (0.5, 0.5, 0)", "distance_to_the_next_valence_band_eV": 0.0}, "structure": {"cell": {"a": 6.783, "b": 6.893, "c": 5.568}, "sites": [["Ta", "2a", 0, 0, 0], ["N", "2c", 0.5, 0, 0.5], ["O", "4j", 0, 0.3384, 0.5], ["F", "4i", 0, 0.2753, 0], ["F", "8o", 0.1959, 0, 0.2462]], "relaxed_in": "r²SCAN+rVV10", "starting_structure": "a calculated one, made by putting other elements into a structure from the Materials Project or the Crystallography Open Database and relaxing it with the learned potential PET-OMat"}, "ground_state": {"method": "r²SCAN+rVV10", "program": "dft", "energy_above_hull_meV_per_atom": 0, "magnetic_order": "none"}, "notes_on_the_results": {"notes": ["Electrons, whose edge lies at the zone-boundary point k = (0, 1, 0.5): 5.14 mₑ along b, 6.50 along a and 200 along c, with a harmonic mean of 8.49. Their density-of-states mass, with all bands and valleys, is 9.90 mₑ. At the edge's own wavevector, the next band lies 0.12 eV higher. Among the states within 0.1 eV of the edge, that vertical distance falls to about 0.03 eV."], "on_the_method": {"known_error": "We have no test on crystals of molecules or on bands as narrow as its electrons' and holes', whose masses depend strongly on the functional, and whose real carriers often hop as small polarons."}}, "run_times": {"this_property": ["r²SCAN+rVV10 single point with band energies, 2 runs (10 atoms, 64 k-points): 6 s (bands at 1 k-point) and 15 s (bands at 75 k-points) on 4 vCPUs (Intel Xeon).", "r²SCAN+rVV10 single point with band energies, 4 runs (10 atoms, 64 k-points): from 7 s to 14 s (both of those: bands at 320 k-points) on 16 vCPUs (Intel Xeon), summing to 44 s.", "BoltzTraP2, band interpolation and Boltzmann transport (10 atoms, 8 bands, 554 irreducible k-points): 5 s on 4 vCPUs (AMD EPYC).", "Together these used 13 vCPU-minutes."]}}